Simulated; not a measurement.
{"material": "I4/mmm Pt₂Si(112) on Fm-3m NdS(100)", "family": "joints between two conductors", "design": {"substrate": "NdS", "film": "Pt2Si", "fit": 1}, "method": "One abrupt interface between two stoichiometric slabs in vacuum, at 0 K, with the film strained to the substrate. Indices are on the axes of each space group's standard setting. Each crystal was relaxed beforehand in r²SCAN+rVV10 in VASP. The learned potential PET-MAD ranked its faces and endings, and with D3 chose the arrangement, and but for magnetic metals and some other magnets set the film's thinning and inner displacements and each slab's far face, which DFT holds as they are. r²SCAN+rVV10 in our DFT code (PAW, 480 eV, dipole correction) relaxed up to 6 Å on each side of the interface, and the same atoms of each slab alone, for up to three pairs of endings. The values are those of the pair with the highest work of separation less the cost of its two cuts, which is the potential's less what the bare slabs gain in DFT.", "check_against_measurements": {"summary": "The works were compared with published values for 30 pairs. The 6 pairs of solid elements, whose values rest on estimated surface energies, were 0.27 J/m² off (root mean square), but the 24 of a metal on a carbide, nitride or boride, mostly measured as liquid drops and then raised by 28% (the median by which the solid metals' calculated surface energies exceed their liquids' measured surface tensions), were 1.3 J/m² too high on average, and their differences hardly beat predicting none (1.15 against 1.26 J/m²). The work functions of 41 faces, nearly all of elements, were 0.31 eV off, and 0.11 eV too low on average. Works between other compounds, and the distance, are unchecked. About a fifth of the library was added after this comparison: most of its magnets, ordered alloys and semimetals, every crystal of over 24 atoms, and those with Pr, Nd or a noble gas.", "properties": {"work of separation": {"bar": "missed, with an error in a change of 1.18 J/m², against a bar of 0.45 and 1.44 for predicting no change", "least_change_taken_as_resolved": "1.45 J/m²"}, "contact potential": {"bar": "missed, with an error in a change of 0.41 eV, against a bar of 0.30 and 0.82 for predicting no change", "least_change_taken_as_resolved": "0.45 eV"}}}, "warnings": ["The 4f electrons of Nd are held in the core, as for a trivalent atom, by pslibrary's PAW files with an added f projector that was set by agreement with VASP.", "Nothing tests how far the two crystals would react in time, or whether this interface could be grown. Other faces, endings or oxygen contents can give very different values."], "substrate": {"formula": "NdS", "space_group": "Fm-3m", "lattice_lengths_A": [5.735, 5.735, 5.735], "face": "(100)", "cells_in_the_ending": 1, "outer_planes_before_relaxing": "NdS, NdS at 2.9 Å", "on_the_relaxed_bare_face": "each element's outermost atom lies at a depth of 0.0 Å for S and 0.3 Å for Nd", "bare_work_function_eV": 2.4}, "film": {"formula": "Pt2Si", "space_group": "I4/mmm", "lattice_lengths_A": [3.938, 3.938, 5.954], "face": "(112)", "cells_in_the_ending": 1, "outer_planes_before_relaxing": "Pt₂Si, Pt₂Si at 2.0 Å", "on_the_relaxed_bare_face": "each element's outermost atom lies at a depth of 0.0 Å for Si and 0.1 Å for Pt", "note": "The lattice lengths are the unstrained crystal's, and the bare levels the strained film's.", "bare_work_function_eV": 5.31}, "fit": "3 cells of Pt₂Si(112) on 4 of NdS(100), with [11-1] along [011], in 65.8 Å² and 94 atoms; the film is strained by −0.5% and −2.9% in the plane and +1.6% along its normal", "values": {"work_of_separation_J_per_m2": 1.91, "shortest_distance_across_A": 2.97, "contact_potential_eV": 2.91}, "standard_errors": {}, "definitions": {"work_of_separation_J_per_m2": "The energy to part the interface into two relaxed slabs, with the film still strained.", "shortest_distance_across_A": "The shortest distance between an atom of the substrate and one of the film.", "contact_potential_eV": "The film's work function less the substrate's, on the bare faces that join."}, "search": ["the learned potential PET-MAD, with D3's dispersion, relaxed 32 placings, and has a work of separation of 2.35 J/m² for this one", "NdS ends, before relaxing and in one cell of its face, in NdS, NdS at 2.9 Å", "Pt₂Si ends, before relaxing and in one cell of its face, in Pt₂Si, Pt₂Si at 2.0 Å", "the potential has no spin, and was given La in place of Nd"], "other_endings": [], "bonding": "shortest distance across 2.97 Å (Si–Nd, the film's atom first); contacts within 1.17 times their covalent radii and 0.7 Å of both atoms' shortest: Si–Nd 7.6 per nm² at 2.97–3.47 Å, Pt–Nd 15.2 per nm² at 3.18–3.63 Å", "structure": {"cell_A": [[4.056, 0.0, 0.0], [0.0, 16.222, 0.0], [0.0, 0.0, 40.32]], "symbols": "Nd S Nd S Nd S Nd S Nd S Nd S Nd S Nd S Nd S Nd S Nd S Nd S Nd S Nd S Nd S Nd S Nd S Nd S Nd S Nd S Pt Pt Si Pt Pt Si Pt Pt Si Pt Pt Si Pt Pt Si Pt Pt Si Pt Pt Si Pt Pt Si Pt Pt Si Pt Pt Si Pt Pt Si Pt Pt Si Pt Pt Si Pt Pt Si Pt Pt Si Pt Pt Si Pt Pt Si Pt Pt Si", "substrate_atoms": 40, "positions_from_the_learned_potential_A": [[4.06, 0.01, 7.67], [2.03, 2.04, 7.41], [2.03, 2.03, 10.48], [4.06, 0.01, 10.5], [0.0, 0.0, 13.44], [2.03, 2.03, 13.44], [2.03, 2.03, 16.48], [4.05, 4.05, 16.42], [4.05, 16.14, 20.07], [2.02, 2.04, 19.29], [4.06, 4.06, 7.67], [2.03, 6.09, 7.41], [2.03, 6.09, 10.48], [4.06, 4.06, 10.5], [-0.0, 4.06, 13.44], [2.03, 6.08, 13.44], [2.03, 6.08, 16.48], [4.05, 8.1, 16.48], [4.04, 4.05, 20.51], [2.02, 6.07, 19.29], [4.06, 8.12, 7.67], [2.03, 10.15, 7.41], [2.03, 10.14, 10.48], [4.06, 8.12, 10.5], [-0.0, 8.11, 13.44], [2.03, 10.14, 13.44], [2.03, 10.13, 16.37], [4.05, 12.17, 16.47], [4.05, 8.18, 20.08], [2.02, 10.15, 19.2], [4.06, 12.17, 7.67], [2.03, 14.2, 7.41], [2.03, 14.2, 10.48], [4.06, 12.17, 10.5], [4.06, 12.17, 13.44], [2.03, 14.19, 13.44], [2.03, 14.2, 16.37], [4.05, 0.01, 16.48], [4.05, 12.17, 19.81], [2.02, 14.18, 19.19], [0.19, 10.8, 32.8], [0.19, 8.12, 32.81], [2.21, 9.46, 32.91], [2.18, 8.1, 30.81], [2.18, 10.81, 30.8], [0.15, 12.16, 30.85], [0.08, 10.81, 28.77], [0.08, 8.1, 28.77], [2.1, 9.46, 28.78], [2.05, 8.12, 26.72], [2.06, 10.8, 26.72], [0.03, 12.16, 26.73], [4.05, 10.8, 24.72], [4.05, 8.12, 24.73], [2.02, 9.48, 24.52], [2.0, 8.09, 22.53], [1.98, 10.82, 22.44], [4.0, 12.17, 22.77], [0.19, 5.39, 32.8], [0.19, 2.71, 32.81], [2.21, 4.05, 32.91], [2.18, 2.7, 30.81], [2.18, 5.4, 30.8], [0.15, 6.75, 30.85], [0.08, 5.4, 28.77], [0.08, 2.69, 28.77], [2.1, 4.05, 28.78], [2.05, 2.7, 26.75], [2.05, 5.4, 26.75], [0.03, 6.77, 26.75], [4.05, 5.4, 24.76], [4.05, 2.7, 24.76], [2.02, 4.05, 24.62], [2.0, 2.72, 22.62], [2.0, 5.38, 22.63], [4.02, 6.73, 22.75], [0.19, 16.21, 32.8], [0.19, 13.53, 32.81], [2.21, 14.87, 32.91], [2.18, 13.51, 30.81], [2.18, 16.22, 30.8], [0.15, 1.35, 30.85], [0.08, 16.22, 28.77], [0.08, 13.51, 28.77], [2.1, 14.86, 28.78], [2.05, 13.52, 26.72], [2.05, 16.2, 26.72], [0.03, 1.33, 26.74], [4.05, 16.2, 24.72], [4.05, 13.52, 24.72], [2.03, 14.84, 24.52], [1.98, 13.51, 22.43], [2.0, 0.02, 22.53], [4.03, 1.38, 22.75]], "relaxed_positions_A": [[4.06, 0.01, 7.67], [2.03, 2.04, 7.41], [2.03, 2.03, 10.48], [4.06, 0.01, 10.5], [0.0, 0.0, 13.44], [2.03, 2.03, 13.44], [2.02, 2.03, 16.36], [4.05, 4.05, 16.35], [4.04, 16.13, 19.94], [2.02, 2.02, 19.15], [4.06, 4.06, 7.67], [2.03, 6.09, 7.41], [2.03, 6.09, 10.48], [4.06, 4.06, 10.5], [0.0, 4.06, 13.44], [2.03, 6.08, 13.44], [2.02, 6.08, 16.36], [4.05, 8.11, 16.39], [4.05, 4.05, 20.31], [2.02, 6.08, 19.15], [4.06, 8.12, 7.67], [2.03, 10.15, 7.41], [2.03, 10.14, 10.48], [4.06, 8.12, 10.5], [0.0, 8.11, 13.44], [2.03, 10.14, 13.44], [2.02, 10.14, 16.28], [4.05, 12.17, 16.42], [4.04, 8.2, 19.94], [2.01, 10.14, 19.1], [4.06, 12.17, 7.67], [2.03, 14.2, 7.41], [2.03, 14.2, 10.48], [4.06, 12.17, 10.5], [4.06, 12.17, 13.44], [2.03, 14.19, 13.44], [2.02, 14.2, 16.28], [4.05, -0.0, 16.39], [4.04, 12.16, 19.54], [2.01, 14.18, 19.1], [0.21, 10.8, 32.62], [0.2, 8.12, 32.62], [2.23, 9.46, 32.72], [2.2, 8.11, 30.62], [2.2, 10.81, 30.61], [0.17, 12.17, 30.67], [0.1, 10.81, 28.58], [0.1, 8.1, 28.58], [2.12, 9.46, 28.59], [2.07, 8.12, 26.53], [2.07, 10.8, 26.52], [0.05, 12.16, 26.52], [4.04, 10.81, 24.49], [4.06, 8.11, 24.53], [2.03, 9.48, 24.36], [2.01, 8.07, 22.39], [1.92, 10.81, 22.29], [3.94, 12.16, 22.5], [0.21, 5.39, 32.62], [0.2, 2.71, 32.62], [2.23, 4.06, 32.72], [2.2, 2.7, 30.62], [2.2, 5.4, 30.61], [0.17, 6.76, 30.67], [0.1, 5.41, 28.58], [0.1, 2.7, 28.58], [2.12, 4.05, 28.59], [2.08, 2.7, 26.56], [2.08, 5.4, 26.56], [0.05, 6.77, 26.56], [4.08, 5.4, 24.57], [4.08, 2.7, 24.57], [2.05, 4.05, 24.44], [2.02, 2.73, 22.44], [2.02, 5.38, 22.44], [4.04, 6.71, 22.54], [0.21, 16.21, 32.62], [0.2, 13.53, 32.62], [2.23, 14.87, 32.72], [2.2, 13.51, 30.62], [2.2, 16.22, 30.61], [0.17, 1.35, 30.67], [0.1, 16.22, 28.58], [0.1, 13.51, 28.58], [2.12, 14.87, 28.59], [2.07, 13.52, 26.52], [2.07, 16.2, 26.53], [0.05, 1.33, 26.56], [4.06, 16.21, 24.53], [4.04, 13.52, 24.49], [2.03, 14.84, 24.36], [1.92, 13.51, 22.29], [2.01, 0.03, 22.39], [4.04, 1.4, 22.54]], "largest_force_eV_per_A": 0.042}, "run_times": ["structure search with the learned potential PET-MAD and D3 (94 atoms): 88 s on 16 vCPUs (AMD EPYC).", "r²SCAN+rVV10 relaxation of a slab in our DFT code, 3 runs (40 to 94 atoms): 45 to 424 s each on 16 vCPUs (Intel Xeon).", "r²SCAN+rVV10 single point of a slab in our DFT code, 3 runs (40 to 94 atoms): 28 to 256 s each on 16 vCPUs (Intel Xeon)."]}